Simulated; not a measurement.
{"formula": "Y3AlO6", "space_group": "Cmc2_1", "property": "point defect", "of": {"defect": "interstitial H"}, "method": {"name": "HSE06 supercell at one k-point, with the atoms held where r²SCAN left them after a search in PBEsol, and corrected for its size", "program": "VASP 6.6.1, with our DFT code for the band gap and the permittivities, and pydefect 0.10.1 for the correction", "known_error": "Hydrogen's levels were 0.09 eV from measured ones on average in eight semiconductors, though in wide gaps it came out deep where a shallow state is also seen."}, "notes": ["Charges from +1 to −1 were calculated, in a supercell of 80 atoms whose images lie 10.3 Å apart. There, at one mean-value k-point, away from Γ, VASP relaxed eleven defect structures with PBEsol, and then, with r²SCAN, the best at each charge that the defect held. A relaxation stops, often at its first step in the second functional, once it is predicted to gain under 4 meV more in the first or 8 meV in the second, and that gain is counted. One that runs out of steps may have up to 50 meV left. The size correction (after Kumagai and Oba) uses a static permittivity of 12.8 to 13.7 by axis.", "Only its likeliest places were calculated, so a lower one may have been missed. Only the nearest neighbours are listed, so longer bonds may be left out.", "The remaining notes are on the crystal's structure and ground state.", "The gap in r²SCAN is typically 20 to 30% too narrow, by our tests."], "caution": "Some of these results are doubtful; see the notes after them.", "structure": {"cell": {"a": 8.818, "b": 11.051, "c": 5.355}, "sites": [["Y", "4a", 0, 0.1032, 0], ["Y", "8b", 0.1927, 0.3941, 0.0447], ["Al", "4a", 0, 0.3056, 0.5813], ["O", "4a", 0, 0.2864, 0.2539], ["O", "4a", 0, 0.4548, 0.7065], ["O", "8b", 0.153, 0.238, 0.7453], ["O", "8b", 0.1605, 0.0157, 0.2738]], "relaxed_in": "r²SCAN", "starting_structure": "a calculated one from the Materials Project"}, "values": {"host_band_gap_eV": 6.08, "stable_charges": [1, -1], "transition_levels": [{"charges": "+1/-1", "above_valence_band_eV": 3.56, "below_conduction_band_eV": 2.52}]}, "ground_state": {"method": "r²SCAN", "program": "our DFT code", "energy_above_hull_meV_per_atom": 15, "magnetic_order": "none"}, "notes_on_the_results": {"notes": ["VASP then ran HSE06 on three of the defect's structures and on the perfect cell, with the atoms held. Those are the states that were stable in r²SCAN or might become so, and the hybrid hasn't tested any other charge. The valence-band top is the perfect cell's highest level, moved by r²SCAN's step from its k-point to the true top, and the gap of 6.1 eV is HSE06's by our DFT code.", "As the Fermi level rises through the gap, the defect's charge goes from +1 to −1. (+1/−1) lies 3.56 eV above the valence-band top and 2.52 eV below the conduction-band bottom. It takes more than one electron at once (negative U), and there the charge 0 lies 1.51 eV higher.", "Counting from the valence-band top, the study from r²SCAN's energies, in the same gap, has (+1/−1) at 3.46 eV.", "At a charge of +1, it has 2 O at 1.13 to 1.30 Å. At a charge of −1, it has 1 Al at 1.75 Å and 2 Y at 2.09 to 2.19 Å.", "HSE06 often makes so wide a gap too narrow, by a few tenths of an eV or, in the widest, by over 2 eV, so levels may lie further from one edge or both than is given, and one just inside the true gap may be missed.", "The remaining notes are on the crystal's structure and ground state.", "Learned potentials relaxed some other structures of this formula and put them higher, and DFT didn't calculate them, so one may still be lower."]}, "run_times": {"this_property": ["Our DFT code, r²SCAN single point (20 atoms, 48 k-points): 19 s on 4 vCPUs (Intel Xeon Platinum 8488C).", "Our DFT code, HSE06 single point with band energies (20 atoms, 36 k-points, bands at 5 k-points): 1.9 min on 16 vCPUs (AMD EPYC).", "Our DFT code, r²SCAN single point with band energies (20 atoms, 90 k-points, bands at 4 k-points): 14 s on 4 vCPUs (AMD EPYC 9R45).", "Our DFT code, r²SCAN DFPT Γ-point phonons, permittivity and Born charges with their ground state (20 atoms, 48 k-points, further k-points of its own for the field's response): 39 s on 16 vCPUs (AMD EPYC).", "pydefect, finite-size charge corrections, 13 runs: 2 to 3 s each on 4 vCPUs, summing to 28 s.", "Its runs, timed or not, include those on the perfect crystal, and the semilocal search for the defect's structures."]}}